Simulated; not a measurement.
{"formula": "Sr2InTaO6", "space_group": "C2/m", "property": "doping limits", "method": {"name": "r²SCAN supercells of the charged native defects, at one k-point, corrected for their size, and set against HSE06's band edges", "program": "VASP 6.6.1, with our DFT code for the band edges and the permittivity, and pydefect 0.10.1 for the correction", "known_error": "Where two crystals' limits differed by 0.75 eV or more, the one with the lower value had reached the higher measured carrier density in 26 of 26 p-type pairs, mostly against three oxides, and 36 of 47 n-type ones, and in wide gaps the limits can be too hopeful by 0.7 eV or more."}, "notes": ["The limits are from vacancies of Sr, In, Ta and O; interstitial Sr, In, Ta and O; the antisites O on Sr, O on Ta, O on In, Sr on O, Ta on O, Ta on Sr, Ta on In, In on O, In on Sr, Sr on Ta, Sr on In and In on Ta. Net charges are in brackets, with any spin. With its electrons paired, each is taken at its usual charges, or, if it has none, at growing charges of both signs, up to one that is too great for it, and beyond 4 only as far as its ions' full charges lead. Unpaired electrons are tried where one of those states has a level for them. A listed state needn't be the defect's stable one anywhere in the gap, and at a high charge may include carriers that the host traps beside it. The supercell has 60 atoms, and its images lie 9.9 Å apart. There, at one mean-value k-point, away from Γ, VASP relaxed 137 defect structures with PBEsol, and then, with r²SCAN, each defect's best at each charge that it held. A relaxation stops, often at its first step in the second functional, once it is predicted to gain under 4 meV more in the first or 8 meV in the second, and that gain is counted. One that runs out of steps may have up to 50 meV left. The size correction (after Kumagai and Oba) uses a static permittivity of 18 to 32 by axis.", "A limit is the Fermi level at which the first of these native defects costs nothing, and says nothing of whether a dopant dissolves or is shallow.", "The remaining notes are on the crystal's structure and ground state.", "In a wide-gap oxide of Ti, V, Nb, Ta, Mo or W, the gap in r²SCAN is typically 0 to 15% below the measured edge of absorption, by our tests."], "caution": "Some of these results are doubtful; see the notes after them.", "structure": {"cell": {"a": 9.923, "b": 5.746, "c": 5.785, "beta": 125.39}, "sites": [["Sr", "4i", 0.2495, 0, 0.7412], ["In", "2a", 0, 0, 0], ["Ta", "2d", 0, 0.5, 0.5], ["O", "4i", 0.261, 0, 0.1848], ["O", "8j", 0.0415, 0.2585, 0.3029]], "relaxed_in": "r²SCAN", "starting_structure": "a calculated one from the Materials Project"}, "values": {"host_band_gap_eV": 5.72, "p_type_limit_above_valence_band_eV": 1.9, "n_type_limit_below_conduction_band_eV": 1.47, "growth_for_these_limits": "the best for each doping"}, "ground_state": {"method": "r²SCAN", "program": "our DFT code", "energy_above_hull_meV_per_atom": 0, "magnetic_order": "none"}, "notes_on_the_results": {"notes": ["Aligned by the mean electrostatic potential, HSE06's valence-band top lies 0.75 eV below r²SCAN's, and its conduction-band bottom 0.30 eV above r²SCAN's, whose gap is 4.67 eV with the supercell's settings. These values leave out spin–orbit coupling, which narrows the ground state's gap by 0.02 eV. HSE06 can make a gap this wide too narrow, and both limits too hopeful. In our tests the limits were up to 0.7 eV too hopeful in main-group oxides and nitrides, and the gaps fell shortest in salts, while those of titanates and a tantalate were about right. The chemical potentials are bounded by the crystal's competing phases, calculated in our DFT code with r²SCAN at 0 K, and by O₂ at 1000 K and 1 bar, with free energies from CODATA and the NIST-JANAF tables. Any lower form of its own formula is ignored.", "p-type limit: 1.90 eV, counted from the valence-band top into the gap. With the Fermi level there, Ta on In (2+) costs nothing. This is in the growth that favours p-type doping most, with chemical potentials, counted from the elements at 0 K, of −4.85 eV for Sr, −3.22 eV for In, −10.20 eV for Ta and −1.10 eV for O, in equilibrium with O₂ gas at 1000 K and 1 bar, solid SrIn₂O₄ from the Materials Project and solid SrO from the Materials Project.", "In that growth, with the Fermi level at the valence-band top, the formation energies, in the order in which the donors would pin it, are −3.80 eV for Ta on In (2+), −2.26 eV for the O vacancy (2+), −0.98 eV for Ta on Sr (3+), −0.43 eV for Sr on O (4+), 0.87 eV for interstitial Ta (5+), 0.18 eV for In on Sr (+), 0.57 eV for interstitial In (3+), 0.82 eV for In on O (4+, spin 1/2), 2.04 eV for In on O (3+), 2.98 eV for interstitial Ta (4+, spin 1/2), 3.12 eV for O on Ta (4+, spin 1/2), 1.91 eV for interstitial Sr (2+), 0.99 eV for the O vacancy (+, spin 1/2), 1.09 eV for Ta on In (+, spin 1/2), 3.92 eV for O on Ta (3+), 2.96 eV for Ta on Sr (2+, spin 1/2), 6.80 eV for Ta on O (4+, spin 1/2), 3.73 eV for interstitial In (2+, spin 1/2), 4.25 eV for O on In (2+, spin 1/2), 5.14 eV for O on Ta (2+, spin 1/2), 5.83 eV for In on O (2+, spin 1/2), 9.64 eV for Ta on O (3+), 5.58 eV for O on In (+), 5.59 eV for O on Sr (+, spin 1/2), 13.42 eV for Ta on O (2+, spin 1/2), 6.86 eV for interstitial Sr (+, spin 1/2), 7.03 eV for interstitial In (+), 7.25 eV for O on Ta (+), 9.39 eV for In on O (+) and 17.45 eV for Ta on O (+, spin 1). For a lower form of interstitial Sr (2+), a lower form of interstitial Ta (5+), a lower form of interstitial In (3+), Sr on O (2+), a lower form of Sr on O (4+), Sr on O (3+), Ta on O (5+), Ta on O (7+) and In on O (5+) there is only a rough estimate from PBEsol, by which each would pin the Fermi level later. Ta on In (2+) has 6 O at 2.01 Å, where In had 6 O at 2.15 Å.", "n-type limit: 1.47 eV, counted from the conduction-band bottom into the gap. With the Fermi level there, the In vacancy (3−) costs nothing. This is in the growth that favours n-type doping most, with chemical potentials, counted from the elements at 0 K, of −2.70 eV for Sr, 0.00 eV for In, −3.71 eV for Ta and −3.44 eV for O, in equilibrium with elemental In, solid Sr₄Ta₂O₉ from Alexandria and solid Sr₅Ta₄O₁₅ from the Materials Project.", "In that growth, with the Fermi level at the conduction-band bottom, the formation energies, in the order in which the acceptors would pin it, are −4.40 eV for the In vacancy (3−), −2.60 eV for In on Ta (2−), −1.29 eV for Sr on In (−), −2.54 eV for the Sr vacancy (2−), −4.34 eV for the Ta vacancy (5−), −3.43 eV for O on Sr (4−), −1.37 eV for interstitial O (2−), −1.95 eV for Sr on Ta (3−), −2.15 eV for O on In (4−, spin 1/2), −0.91 eV for O on Sr (3−, spin 1/2), −0.84 eV for the Ta vacancy (4−, spin 1/2), −0.52 eV for O on Ta (7−), −0.11 eV for In on Sr (2−, spin 1/2), 0.06 eV for O on In (3−), 0.11 eV for In on Sr (−), 0.65 eV for O on Ta (5−), 1.12 eV for the In vacancy (2−, spin 1/2), 3.31 eV for O on Ta (4−, spin 1/2), 1.94 eV for O on Sr (2−), 2.07 eV for Sr on Ta (2−, spin 1/2), 1.63 eV for interstitial O (−, spin 1/2), 5.21 eV for In on O (3−), 4.00 eV for O on In (2−, spin 1/2), 6.33 eV for O on Ta (3−), 2.55 eV for In on Ta (−, spin 1/2), 5.93 eV for In on O (2−, spin 1/2), 11.58 eV for Ta on O (3−), 9.60 eV for O on Ta (2−, spin 1/2), 11.66 eV for Ta on O (2−, spin 1/2), 6.33 eV for O on Sr (−, spin 1/2), 7.08 eV for In on O (−), 8.27 eV for O on In (−), 12.20 eV for Ta on O (−) and 13.49 eV for O on Ta (−, spin 1). For a lower form of O on Ta (3−), a lower form of O on Ta (7−), O on Ta (6−), O on In (5−), Sr on O (2−), Sr on O (4−), a lower form of Ta on O (3−), a lower form of In on O (3−), In on O (4−) and In on Ta (4−) there is only a rough estimate from PBEsol, by which each would pin the Fermi level later. Around the In vacancy (3−), its 6 nearest O (at first 2.15 Å away) move about 0.1 Å outwards.", "O on Sr (2+) and O on In (3+) are left out, since each doesn't hold that charge here, and takes electrons from the valence band or from distant atoms. Whether a defect holds a charge was tested only in PBEsol or r²SCAN, so a state that is left out might be held with the Fermi level between r²SCAN's band edge and HSE06's. A hole or an electron in a wide orbital that is made of a band's own states is taken to move with that band's edge from r²SCAN to HSE06. The formation energies above include that change, which is 0.75 eV for O on Sr (+, spin 1/2), 0.75 eV for the In vacancy (2−, spin 1/2) and 0.75 eV for In on Ta (−, spin 1/2).", "Another form of this crystal is 4 meV per atom lower, so this one may be unstable to a distortion that this supercell can't hold."]}, "run_times": {"this_property": ["Our DFT code, r²SCAN single point (10 atoms, 4×4×4 k-mesh): 10 s on 4 vCPUs (AMD EPYC).", "Our DFT code, HSE06 single point with band energies (10 atoms, 48 k-points, bands at 4 k-points): 37 s on 16 vCPUs (AMD EPYC).", "Our DFT code, r²SCAN single point with band energies (10 atoms, 5×5×5 k-mesh, bands at 4 k-points): 11 s on 4 vCPUs (AMD EPYC).", "Our DFT code, r²SCAN DFPT Γ-point phonons, permittivity and Born charges with their ground state (10 atoms, 4×4×4 k-mesh, further k-points of its own for the field's response): 16 s on 16 vCPUs (AMD EPYC).", "pydefect, finite-size charge corrections, 203 runs: 1 to 5 s each on 4 vCPUs, summing to 9.4 min.", "Its runs, timed or not, include those on the perfect crystal, and any on an element, but not those behind its hull of competing phases."]}}